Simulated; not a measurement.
{"formula": "Ba2PbWO6", "space_group": "C2/m", "property": "refractive index and optical absorption", "method": {"name": "r²SCAN with spin–orbit coupling, by independent particles, with the shift that would give HSE06's gap without the coupling, and without excitons, local fields or phonons", "program": "dft", "known_error": "In our tests it missed 15 measured gaps of compounds of Tl, Pb or Bi by 0.4 eV on average, mostly too low, and eight refractive indices were 4% too high."}, "notes": ["Each transition is smeared by 0.1 eV, which limits how well an onset is placed.", "The onsets share the error of HSE06's gap. In our tests on 25 oxides of early transition metals to which it gave 2 to 4 eV, HSE06 missed the measured gap, mostly an edge of absorption, by 0.4 eV on average, and was usually too wide.", "The remaining notes are on the crystal's structure and ground state.", "The gap in r²SCAN is typically 20 to 30% too narrow, by our tests.", "With spin–orbit coupling a gap in r²SCAN is usually too narrow, so it needn't be nearer the real one than the gap without."], "values": {"refractive_index_at_long_wavelengths": 2.29, "electronic_permittivity": 5.23, "refractive_index_at_589_nm": 2.42, "refractive_index_at_589_nm_by_polarisation": {"along b": 2.41, "at 27° from a": 2.41, "at 62° from c": 2.43}, "birefringence_at_long_wavelengths": 0.026, "birefringence_at_589_nm": 0.025, "abbe_number": null, "onset_of_direct_absorption_at_1_per_μm_eV": 2.78, "onset_above_band_gap_eV": 0.14, "onset_of_direct_absorption_at_10_per_μm_eV": 3.3, "direct_absorption_at_589_nm_per_μm": 0, "efficiency_of_an_ideal_solar_cell_0.5_μm_thick_by_direct_absorption_percent": 7.1}, "structure": {"cell": {"a": 10.465, "b": 6.044, "c": 6.206, "beta": 124.64}, "sites": [["Ba", "4i", 0.2469, 0, 0.7383], ["Pb", "2a", 0, 0, 0], ["W", "2d", 0, 0.5, 0.5], ["O", "4i", 0.286, 0, 0.2031], ["O", "8j", 0.048, 0.2753, 0.3355]], "relaxed_in": "r²SCAN", "starting_structure": "a calculated one, made by putting other elements into a structure from the Materials Project or the Crystallography Open Database and relaxing it with the learned potential PET-OMat"}, "ground_state": {"method": "r²SCAN", "program": "dft", "energy_above_hull_meV_per_atom": 62, "magnetic_order": "none"}, "notes_on_the_results": {"notes": ["Every transition is moved up by 0.70 eV, which without the coupling would make the least direct gap 2.99 eV, as in HSE06. The coupling narrows r²SCAN's least direct gap by 0.25 eV, to 2.04 eV, which the shift makes 2.74 eV. It narrows r²SCAN's band gap by 0.29 eV, and the same change turns the 2.94 eV in HSE06 into 2.65 eV.", "Some polarisation reaches 1 per μm at 2.75 eV, and at 2.84 eV all of them do, a spread of 0.09 eV. The first polarisation lies along b and the last at 22° from c, 90° apart.", "Up to 10 eV, the mean ε₂, smoothed by 0.1 eV, has peaks of 2.5 at 3.8 eV, 8.1 at 5.5 eV and 4.4 at 9.4 eV.", "The mean index rises by 0.1380 from 656 to 486 nm, for an Abbe number of 10.3, which doesn't count, since the crystal absorbs at or near those wavelengths.", "Sunlight (AM1.5G) offers 4.5 mA/cm² above the band gap of 2.65 eV, of which a film 500 nm thick on a mirror, with no reflection at its front, absorbs 3.3 by direct transitions. With only the radiative loss of a perfect absorber with that gap, a film's efficiency would be 7.1%.", "Without the coupling, by the same functional and shift, absorption would reach 1 per μm at 3.04 eV, which is 0.10 eV above its band gap of 2.94 eV; the spread between polarisations would be 0.14 eV; the index at 589 nm would be 2.36; the Abbe number would be 14.0; a film's efficiency would be 4.0%."]}, "run_times": {"this_property": ["r²SCAN single point (10 atoms, 60 k-points): 11 s on 4 vCPUs (Intel Xeon).", "HSE06 single point with band energies (10 atoms, 60 k-points, bands at 5 k-points): 7 s on 16 vCPUs (AMD EPYC).", "r²SCAN+SOC single point with band energies (10 atoms, 60 k-points, with a search for the band edges over many further k-points): 11 s on 16 vCPUs (Intel Xeon).", "r²SCAN+SOC single point with independent-particle optics (10 atoms, 5×5×5 k-mesh, 15×15×15 k-mesh for the optics, 182 bands): 14 min on 16 vCPUs (Intel Xeon).", "r²SCAN single point with independent-particle optics (10 atoms, 5×5×5 k-mesh, 15×15×15 k-mesh for the optics, 91 bands): 86 s on 16 vCPUs (Intel Xeon).", "r²SCAN single point with independent-particle optics (10 atoms, 5×5×5 k-mesh, 91 bands, k·p interpolation between the k-points): 50 s on 4 vCPUs (Intel Xeon).", "Together these used 4.3 vCPU-hours."]}}